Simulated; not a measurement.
{"formula": "Ba2ZnO3", "space_group": "C2/c", "property": "point defect", "of": {"defect": "Zn vacancy"}, "method": {"name": "HSE06 supercell at one k-point, with the atoms held where r²SCAN left them after a search in PBEsol, and corrected for its size", "program": "VASP 6.6.1, with our DFT code for the band gap and the permittivities, and pydefect 0.10.1 for the correction", "known_error": "This sort of defect wasn't checked systematically, but donors' levels deeper than 0.1 eV were 0.3 eV from measured ones on average, and anion vacancies' 0.5 eV."}, "notes": ["Charges from +2 to −2 were calculated, in a supercell of 72 atoms whose images lie 10.5 Å apart. There, at one mean-value k-point, away from Γ, VASP relaxed 44 defect structures with PBEsol, and then, with r²SCAN, the best at each charge that the defect held. A relaxation stops, often at its first step in the second functional, once it is predicted to gain under 4 meV more in the first or 8 meV in the second, and that gain is counted. One that runs out of steps may have up to 50 meV left. The size correction (after Kumagai and Oba) uses a static permittivity of 17 to 22 by axis.", "VASP then ran HSE06 on six of the defect's structures and on the perfect cell, with the atoms held. Those are the states that were stable in r²SCAN or might become so, and the hybrid hasn't tested any other charge. The valence-band top is the perfect cell's highest level, moved by r²SCAN's step from its k-point to the true top, and the gap of 4.4 eV is HSE06's by our DFT code.", "At a charge of 0 or above, the vacancy's holes can bond the anions around it in many ways. So further starting structures brought those anions together, or moved one towards the empty site. The most promising new structures, if any, were also relaxed in r²SCAN, and count where it finds them clearly lower. A still lower one isn't ruled out.", "Only the nearest neighbours are listed, so longer bonds may be left out.", "The remaining notes are on the crystal's structure and ground state.", "The gap in r²SCAN is typically 20 to 30% too narrow, by our tests."], "caution": "Some of these results are doubtful; see the notes after them.", "values": {"host_band_gap_eV": 4.41, "stable_charges": [2, 1, 0, -2], "transition_levels": [{"charges": "+2/+1", "above_valence_band_eV": 0.74, "below_conduction_band_eV": 3.67}, {"charges": "+1/0", "above_valence_band_eV": 0.74, "below_conduction_band_eV": 3.67}, {"charges": "0/-2", "above_valence_band_eV": 1.11, "below_conduction_band_eV": 3.3}]}, "structure": {"cell": {"a": 5.849, "b": 11.374, "c": 12.585, "beta": 93.29}, "sites": [["Ba", "8f", 0.2336, 0.2051, 0.3474], ["Ba", "8f", 0.2409, 0.1037, 0.925], ["Zn", "8f", 0.2294, 0.4983, 0.8362], ["O", "4e", 0, 0.003, 0.25], ["O", "4e", 0, 0.4063, 0.25], ["O", "8f", 0.1818, 0.3297, 0.8669], ["O", "8f", 0.2271, 0.0985, 0.5352]], "relaxed_in": "r²SCAN", "starting_structure": "a measured one from the Crystallography Open Database"}, "ground_state": {"method": "r²SCAN", "program": "our DFT code", "energy_above_hull_meV_per_atom": 0, "magnetic_order": "none"}, "notes_on_the_results": {"notes": ["A hybrid can put a charge's structures and spins in another order than r²SCAN does, and tends to favour bonds between anions. So any other one that r²SCAN had relaxed was to be repeated too, if by r²SCAN's differences of energy it would come within 0.2 eV of being stable in HSE06, or within 0.8 eV where it has more such bonds than r²SCAN's choice. That added two runs, at a charge of +2. For the charge of +2, a state with one more such bond and no unpaired electron lies 0.52 eV below the first one that HSE06 ran, and takes its place. r²SCAN had put it 0.20 eV above its own choice.", "As the Fermi level rises through the gap, the defect's charge goes from +2 to +1, then 0, then −2. (+2/+1) lies 0.74 eV above the valence-band top and 3.67 eV below the conduction-band bottom. (+1/0) lies 0.74 eV above the valence-band top and 3.67 eV below the conduction-band bottom. (0/−2) lies 1.11 eV above the valence-band top and 3.30 eV below the conduction-band bottom. It takes more than one electron at once (negative U), and there the charge −1 lies 0.23 eV higher.", "Counting from the valence-band top, the study from r²SCAN's energies, in the same gap, has (+2/+1) at 0.66 eV; (+1/−1) at 0.94 eV; (−1/−2) at 1.18 eV. Not all of that study's levels are settled.", "At a charge of −2, its 4 nearest O (at first 1.97 to 2.00 Å away) move by 0.1 to 0.4 Å outwards. At a charge of 0, one O atom nearby moves 1.3 Å, and then has 1 O at 1.51 Å, while one other O atom moves 0.7 Å. At a charge of +1, with one unpaired electron and 79% of the atoms' spin on two O, one O atom nearby moves 1.5 Å, and then has 1 O at 1.43 Å. At a charge of +2, one O atom nearby moves 2.3 Å, into the empty site, and then has 2 O at 1.49 Å.", "At a charge of +2, HSE06 leaves a force of 1.2 eV/Å, net of any in the perfect cell, on an atom, so that state might gain up to some tenths of an eV by relaxing.", "The charge +1 is stable by only 0.01 eV, which is within this method's error, so it may not be stable at all. HSE06 often makes so wide a gap too narrow, by a few tenths of an eV or, in the widest, by over 2 eV, so levels may lie further from one edge or both than is given, and one just inside the true gap may be missed."]}, "run_times": {"this_property": ["Our DFT code, r²SCAN single point (24 atoms, 24 k-points): 13 s on 4 vCPUs (AMD EPYC).", "Our DFT code, HSE06 single point with band energies (24 atoms, 20 k-points, bands at 1 k-point): 2.6 min on 16 vCPUs (AMD EPYC).", "Our DFT code, r²SCAN single point with band energies (24 atoms, 50 k-points, bands at 4 k-points): 10 s on 16 vCPUs (AMD EPYC).", "Our DFT code, r²SCAN DFPT Γ-point phonons, permittivity and Born charges with their ground state (24 atoms, 24 k-points, further k-points of its own for the field's response): 72 s on 16 vCPUs (AMD EPYC).", "pydefect, finite-size charge corrections, 51 runs: 1 to 6 s each on 4 vCPUs, summing to 2.2 min.", "Its runs, timed or not, include those on the perfect crystal, and the semilocal search for the defect's structures."]}}